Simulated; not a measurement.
{"formula": "BaSrYWO6", "space_group": "P-1", "property": "orbital make-up of the electronic states", "method": {"name": "r²SCAN+U (U = 3 eV on W), with Löwdin's projections of the states", "program": "our DFT code", "known_error": "In our tests on eleven compounds of Cr to Ni, VASP's U, which acts on other orbitals than our DFT code's, gave the d states 1 to 9 points more of the valence edge, in one made the lowest empty state another band's, and moved the d states' centre up by up to 0.4 eV and the anion's p down by up to 0.6 in the five where those were compared, while another choice of orbitals often changes a share by 10 to 60% of itself."}, "notes": ["Our DFT code projects the states on free atoms' orbitals, made orthogonal by Löwdin's method, and our own script averages over energy, so counts and shares are approximate.", "A shell's centre is the mean energy of the middle 80% of its filled states, over all its element's atoms, and its marks are the means around their 10% and 90% points. Its count includes its share of the bonds, so a formally empty shell has one too.", "What a shell has below the lowest energy that is counted, as in the 2s bands of N, O and F, is left out, so its count can be short.", "Energies are from the valence-band top, and states are counted down to −12 eV, or −17 for Ba 5p. A shell may have gaps between its marks, so its centre is a mean and needn't be a level. Weight in a distant band can pull a mark far out, and the centre too.", "The U lowers the filled states of the shell that it acts on and raises the empty ones, so these figures depend on its size.", "The shares of the highest filled and the lowest empty state are means over any states that are degenerate with them. Those within 0.3 eV can differ, since a flatter band nearby can outweigh that state.", "The rest of the states lies in shells that aren't named, such as most elements' outer s, or in no orbital, as between the atoms. Most metals' empty p shells aren't projected on, so their neighbours' counts and shares take in part of that weight.", "The empty d shells of Ba and Sr are projected on for the shares, and not for the counts.", "The d shells of Ba, Sr and Y are wide enough to take in part of the neighbours' states, so their weight in the filled states can be too high.", "These states are calculated without spin–orbit coupling, which would split Ba 5p and W 5d.", "The remaining notes are on the crystal's structure and ground state.", "The gap in r²SCAN+U may be too narrow, but a U on Mo or W can also open a gap in a crystal that is really a metal.", "The magnetic orders were compared without spin–orbit coupling, which is strong on W, and can change which is lowest.", "r²SCAN+U can choose the wrong magnetic order, or give one to a crystal that really has none.", "A U can give moments to a compound with one d electron that really has none, as it does the metal SrVO₃, and VO₂, whose ions really pair."], "caution": "The crystal's structure or ground state is in some doubt; see the notes after the results.", "values": {"filled_shells": {"Ba 5p": {"electrons_per_atom": 5.9, "centre_eV": -12.68, "lower_mark_eV": -12.8, "upper_mark_eV": -11.5}, "Y 4d": {"electrons_per_atom": 1.3, "centre_eV": -4.51, "lower_mark_eV": -6.3, "upper_mark_eV": -2.6}, "W 5d": {"electrons_per_atom": 3.2, "centre_eV": -5.22, "lower_mark_eV": -6.4, "upper_mark_eV": -0.5}, "O 2p": {"electrons_per_atom": 5.0, "centre_eV": -4.03, "lower_mark_eV": -6.0, "upper_mark_eV": -2.7}}, "shares_within_0.3_eV_of_the_valence_band_top_percent": {"W 5d": 51, "O 2p": 36, "Y 4d": 5, "Sr 4d": 2, "Ba 5d": 2, "the rest": 3}, "shares_within_0.3_eV_of_the_conduction_band_bottom_percent": {"W 5d": 63, "Y 4d": 16, "O 2p": 13, "Ba 5d": 3, "Sr 4d": 2, "the rest": 3}, "shares_of_the_highest_filled_state_percent": {"W 5d": 50, "O 2p": 40, "Y 4d": 4, "Sr 4d": 2, "Ba 5d": 1, "the rest": 3}, "shares_of_the_lowest_empty_state_percent": {"W 5d": 65, "Y 4d": 19, "O 2p": 8, "Ba 5d": 3, "Sr 4d": 2, "the rest": 2}}, "structure": {"cell": {"a": 5.879, "b": 5.874, "c": 8.397, "alpha": 90.49, "beta": 90.01, "gamma": 90.19}, "sites": [["Ba", "2i", 0.0113, 0.4962, 0.2524], ["Sr", "2i", 0.4807, 1.005, 0.7522], ["Y", "1a", 0, 0, 0], ["Y", "1h", 0.5, 0.5, 0.5], ["W", "1b", 0, 0, 0.5], ["W", "1e", 0.5, 0.5, 0], ["O", "2i", 0.0382, 0.0356, 0.7375], ["O", "2i", 0.2131, 0.7366, 0.512], ["O", "2i", 0.2421, 0.7002, 0.9894], ["O", "2i", 0.2591, 0.1975, 0.4641], ["O", "2i", 0.2985, 0.2266, 0.0363], ["O", "2i", 0.5201, 0.5554, 0.2374]], "relaxed_in": "r²SCAN+U (U = 3 eV on W)", "starting_structure": "a calculated one from the Materials Project"}, "ground_state": {"method": "r²SCAN+U", "program": "our DFT code", "energy_above_hull_meV_per_atom": 28, "magnetic_order": "antiferromagnetic"}, "notes_on_the_results": {"notes": ["The highest energy at which Ba 5p holds most of the states is −12.46 eV, and the next band begins 5.50 eV above that.", "The remaining notes are on the crystal's structure and ground state.", "The lowest calculated mixture of competing phases rests on the fitted energy of W, with which that metal's compounds are usually off by 0.1 eV for each of its atoms, and seldom by over 0.3. Alloys and other metal-rich compounds of W are left out in r²SCAN+U, and one of them might lower the mixture.", "The electrons with a U may settle in several states, and this is the lowest that a search found in this cell."]}, "run_times": {"this_property": ["Our DFT code, r²SCAN+U single point with density of states, 2 runs (40 atoms, 45 k-points, 360-point k-mesh for the density of states, spin-polarised): 8.2 to 9.1 min each on 16 vCPUs (AMD EPYC).", "Of these, the runs added for the analysis of the shells (methods run: r²SCAN+U) used 2.2 vCPU-hours.", "Of these, the runs added for the analysis of the band edges (methods run: r²SCAN+U) used 2.4 vCPU-hours.", "A calculation may also rest on runs that weren't added for it."]}}